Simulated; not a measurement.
{"material": "amorphous SiO₂/largely crystalline HfO₂ with an oxide layer of 75% Li and 25% Na", "family": "dipole layers between amorphous silica and largely crystalline hafnia", "design": {"dopant": "Li", "codopant": "Na", "share": 25}, "added_cations_1e14_per_cm2": {"Li": 5.44, "Na": 1.81}, "method": "Learned potentials made this structure. NEP89 quenched the two films, and PET-MAD relaxed them, and then, with every mass set to 25 u, melted the middle of the stack at 5000 K, held it at 3200 K for 4.5 ps, cooled it to 1400 K in 9 ps and then to 100 K, and relaxed it. r²SCAN at 500 eV (PAW, Γ point, dipole correction) then relaxed it for up to 12 steps, towards 0.12 eV/Å. Atoms tagged 0 stayed where the potentials put them, and those tagged 2 moved as one body. The undoped stacks' and crystalline oxides' values were calculated beforehand in the DFT code, with the same PAW files. A threshold shift is the vacuum step of a blank, which is the same stack with a layer of HfO₂, less this stack's.", "check_against_measurements": "This method missed its check: for six elements, differences between mean shifts were 0.32 V off, where 0.25 was allowed and predicting no change gives 0.44. That supports a large change's direction, and not its size. The other quantities are unchecked. No measured shift was compared for Li. No measured shift was compared for Na.", "limits": "There is no silicon channel, gate metal or fixed charge, and the layer was put at the interface by hand. The potentials have no explicit long-range electrostatics. PET-MAD's energies favour large dipoles more than r²SCAN's do, so it probably exaggerates differences between layers. The slab's free faces can set its gap. The melt's height is fixed by an assumed volume for each oxide, which the added thickness mostly repeats.", "note": "This is one small glass. Its step scatters from glass to glass by 0.6 to 1.2 V, depending on the layer, so only the mean of many is a prediction. A state's shares are as the DFT code divides it among the atoms, and another division would give other shares.", "zero_of_the_shifts": "The blank only adds HfO₂ to HfO₂, which should shift nothing, yet its vacuum step lies 0.26 ± 0.05 V from that of the stack with no layer, for an unknown cause. So the zero of these shifts is unsure by about that much, and those from the blank were mostly more negative than the measured ones.", "threshold_shift_of_all_cells_V": {"mean": -1.028, "standard_error": 0.078, "cells": 127, "mean_from_the_stack_with_no_layer": -0.762}, "r2SCAN": {"vacuum_step_hafnia_less_silica_eV": -0.676, "slab_gap_eV": 4.323, "highest_filled_state_shares": {"O": 0.95, "Si": 0.0, "Hf": 0.05, "Li": 0.0, "Na": 0.0}, "lowest_empty_state_shares": {"O": 0.58, "Si": 0.07, "Hf": 0.19, "Li": 0.11, "Na": 0.06}, "threshold_shift_V": -0.942, "largest_force_left_eV_per_angstrom": 0.268, "dopants": {"Li": {"effective_coordination_number": 3.09, "oxygen_bond_angstrom": 1.973, "share_of_its_oxygens_on_Si": 0.47, "share_of_its_oxygens_on_Hf": 0.59}, "Na": {"effective_coordination_number": 3.79, "oxygen_bond_angstrom": 2.43, "share_of_its_oxygens_on_Si": 0.5, "share_of_its_oxygens_on_Hf": 0.62}}, "Si_O_Si_bridges": 46, "oxygens_on_one_Si": 5, "O_O_bonds": 0}, "structure_from_the_learned_potentials": {"cell_angstrom": [10.5, 10.5, 27.0], "elements": "O O O O Si O Si O O O O O Si O O Si Si Si O Si Si O O O Si O Si O O Si O O O Si O O O O O Si Si O O Si O O O O O Si Si O O O O O O Si Si O Si O O O Si Si O O Si O O Si O O Hf Hf O O O O O O O O O Hf Hf O Hf O Hf Hf Hf Hf O O Hf O Hf O O O O O O O O Hf Hf O Hf Hf Hf O O O Hf O O O O O O Hf O Hf O O O O O O Hf Hf O O O Hf O O O O Hf Hf O Li O Li Li Na O Li O Na Li Li", "tags": "101100001101111010111001000011101101111100010001011101000000111001010010112112121122211212111222212212111212222211222221211211111212212111122212111111111111", "positions_angstrom": [[3.856, 8.52, 9.81], [8.443, 6.073, 7.591], [7.172, 6.372, 11.583], [5.174, 10.367, 11.416], [9.724, 2.888, 8.072], [2.887, 0.908, 7.777], [4.263, 3.494, 6.745], [10.034, 6.24, 5.581], [0.553, 9.008, 10.06], [9.659, 0.333, 11.4], [4.219, 4.968, 6.078], [9.465, 6.196, 10.362], [3.628, 1.718, 9.138], [5.328, 6.399, 9.818], [1.116, 4.774, 11.865], [7.697, 0.242, 5.602], [4.427, 3.425, 11.593], [8.454, 5.959, 5.958], [7.269, 1.436, 10.987], [2.411, 5.649, 11.935], [2.159, 8.53, 13.241], [3.634, 6.554, 7.94], [2.22, 6.694, 5.775], [9.051, 2.918, 11.907], [1.938, 1.7, 6.69], [7.77, 4.581, 5.368], [6.352, 8.117, 5.862], [4.83, 7.526, 5.718], [7.479, 4.804, 9.467], [6.136, 0.524, 10.289], [5.786, 4.105, 11.028], [3.028, 2.708, 5.989], [8.911, 8.748, 8.677], [8.862, 5.474, 9.018], [8.655, 2.882, 6.885], [9.295, 1.956, 9.338], [3.255, 9.204, 12.285], [2.167, 6.904, 12.985], [3.442, 2.72, 10.597], [8.907, 1.708, 10.906], [7.491, 9.409, 8.245], [9.236, 10.458, 5.159], [0.541, 7.594, 7.676], [10.246, 9.334, 11.469], [6.641, 9.567, 5.13], [3.904, 3.24, 8.337], [10.012, 4.357, 8.707], [6.84, 9.747, 9.641], [6.643, 8.289, 7.445], [3.867, 6.95, 9.471], [6.416, 5.463, 10.476], [2.944, 0.444, 10.15], [7.672, 0.173, 7.236], [9.087, 8.258, 11.821], [0.144, 10.117, 7.443], [0.609, 8.67, 5.275], [5.844, 3.1, 6.574], [0.024, 8.908, 8.524], [0.727, 7.261, 6.076], [7.322, 1.73, 5.05], [8.761, 6.664, 11.848], [3.714, 4.712, 12.399], [2.745, 6.199, 10.417], [1.306, 0.767, 5.518], [0.179, 10.134, 5.813], [3.738, 9.768, 10.845], [0.671, 2.4, 7.491], [9.133, 5.924, 13.236], [3.73, 6.478, 6.342], [7.495, 7.1, 5.316], [5.24, 1.276, 9.206], [7.357, 3.101, 5.956], [4.85, 3.61, 16.423], [4.711, 1.825, 18.296], [7.21, 7.127, 21.522], [0.397, 3.658, 17.386], [7.197, 1.97, 17.622], [8.358, 1.878, 21.95], [2.514, 3.679, 17.571], [8.684, 3.629, 20.137], [7.214, 5.289, 17.301], [10.074, 8.864, 18.165], [3.108, 5.374, 21.947], [0.71, 3.625, 19.944], [0.671, 8.877, 21.902], [0.444, 0.311, 17.709], [6.192, 3.606, 17.9], [8.359, 8.876, 21.95], [3.258, 1.895, 16.74], [5.959, 3.63, 19.937], [3.486, 8.926, 16.638], [4.65, 3.859, 14.453], [0.396, 6.954, 17.704], [7.21, 3.627, 21.523], [3.114, 8.881, 21.946], [5.918, 8.879, 21.891], [4.55, 8.88, 20.417], [3.442, 2.228, 14.799], [9.802, 8.878, 20.428], [3.113, 1.878, 21.946], [9.661, 7.12, 16.091], [3.429, 3.627, 20.129], [4.644, 7.165, 16.301], [2.504, 8.89, 14.759], [1.205, 5.449, 16.466], [3.434, 7.128, 20.137], [1.173, 1.903, 16.451], [4.549, 1.879, 20.416], [7.213, 0.126, 21.523], [0.669, 1.879, 21.905], [9.801, 1.878, 20.429], [1.963, 3.626, 21.527], [6.116, 0.173, 17.674], [9.921, 10.36, 16.059], [8.682, 7.131, 20.132], [5.913, 5.378, 21.894], [1.963, 7.127, 21.527], [5.96, 7.126, 19.935], [0.712, 7.13, 19.943], [4.78, 5.462, 18.326], [3.433, 0.13, 20.13], [2.38, 10.439, 17.424], [4.786, 8.883, 18.244], [1.968, 0.127, 21.528], [4.623, 0.127, 16.222], [6.118, 7.119, 17.725], [7.308, 8.8, 18.061], [9.96, 1.962, 18.3], [2.355, 7.398, 17.472], [0.665, 5.382, 21.895], [0.76, 9.246, 12.76], [8.356, 5.38, 21.946], [4.547, 5.377, 20.419], [3.244, 5.499, 16.894], [5.917, 1.88, 21.89], [7.194, 7.393, 15.799], [10.006, 5.31, 18.363], [8.259, 5.542, 15.426], [9.426, 3.996, 15.927], [8.686, 0.127, 20.137], [0.712, 0.126, 19.947], [5.961, 0.127, 19.937], [8.535, 8.886, 16.485], [9.797, 5.381, 20.422], [6.494, 4.87, 14.516], [5.711, 6.712, 14.822], [7.299, 10.395, 16.044], [10.025, 4.264, 12.602], [1.508, 5.797, 14.636], [4.757, 0.499, 13.809], [3.365, 5.282, 14.918], [0.918, 4.861, 10.007], [5.131, 2.621, 12.817], [0.896, 0.683, 14.486], [8.49, 1.442, 16.356], [7.075, 3.028, 12.194]]}, "structure_after_r2SCAN": {"cell_angstrom": [10.5, 10.5, 27.0], "elements": "O O O O Si O Si O O O O O Si O O Si Si Si O Si Si O O O Si O Si O O Si O O O Si O O O O O Si Si O O Si O O O O O Si Si O O O O O O Si Si O Si O O O Si Si O O Si O O Si O O Hf Hf O O O O O O O O O Hf Hf O Hf O Hf Hf Hf Hf O O Hf O Hf O O O O O O O O Hf Hf O Hf Hf Hf O O O Hf O O O O O O Hf O Hf O O O O O O Hf Hf O O O Hf O O O O Hf Hf O Li O Li Li Na O Li O Na Li Li", "tags": "101100001101111010111001000011101101111100010001011101000000111001010010112112121122211212111222212212111212222211222221211211111212212111122212111111111111", "positions_angstrom": [[3.686, 8.371, 10.01], [8.443, 6.073, 7.591], [7.149, 6.217, 11.615], [5.093, 10.261, 11.41], [9.724, 2.888, 8.072], [2.887, 0.908, 7.777], [4.263, 3.494, 6.745], [10.034, 6.24, 5.581], [0.499, 9.032, 10.061], [9.52, 0.358, 11.354], [4.219, 4.968, 6.078], [9.399, 6.248, 10.274], [3.603, 1.699, 9.137], [5.222, 6.276, 9.926], [1.015, 4.65, 11.734], [7.697, 0.242, 5.602], [4.304, 3.397, 11.591], [8.454, 5.959, 5.958], [7.144, 1.404, 11.001], [2.245, 5.608, 11.82], [1.89, 8.54, 13.107], [3.634, 6.554, 7.94], [2.22, 6.694, 5.775], [8.875, 2.892, 11.953], [1.938, 1.7, 6.69], [7.77, 4.581, 5.368], [6.352, 8.117, 5.862], [4.83, 7.526, 5.718], [7.43, 4.751, 9.444], [6.048, 0.454, 10.303], [5.742, 3.97, 11.086], [3.028, 2.708, 5.989], [8.909, 8.758, 8.657], [8.817, 5.442, 9.007], [8.655, 2.882, 6.885], [9.213, 1.996, 9.34], [3.012, 9.43, 12.37], [2.09, 7.014, 12.612], [3.341, 2.716, 10.546], [8.761, 1.732, 10.891], [7.491, 9.409, 8.245], [9.236, 10.458, 5.159], [0.541, 7.594, 7.676], [10.036, 9.341, 11.373], [6.641, 9.567, 5.13], [3.904, 3.24, 8.337], [10.012, 4.357, 8.707], [6.81, 9.725, 9.631], [6.643, 8.289, 7.445], [3.782, 6.844, 9.507], [6.366, 5.338, 10.512], [2.914, 0.406, 10.109], [7.672, 0.173, 7.236], [8.826, 8.309, 11.642], [0.144, 10.117, 7.443], [0.609, 8.67, 5.275], [5.844, 3.1, 6.574], [0.024, 8.908, 8.524], [0.727, 7.261, 6.076], [7.322, 1.73, 5.05], [8.718, 6.68, 11.753], [3.587, 4.739, 12.322], [2.592, 5.982, 10.236], [1.306, 0.767, 5.518], [0.179, 10.134, 5.813], [3.618, 9.737, 10.897], [0.671, 2.4, 7.491], [9.331, 5.999, 13.045], [3.73, 6.478, 6.342], [7.495, 7.1, 5.316], [5.197, 1.242, 9.212], [7.357, 3.101, 5.956], [3.895, 3.663, 16.368], [3.734, 1.801, 18.226], [6.221, 7.069, 21.466], [-0.5, 3.57, 17.394], [6.227, 1.931, 17.582], [7.369, 1.82, 21.894], [1.591, 3.593, 17.479], [7.695, 3.571, 20.081], [6.277, 5.219, 17.483], [9.122, 8.806, 18.108], [2.119, 5.316, 21.891], [-0.279, 3.567, 19.888], [-0.318, 8.819, 21.846], [-0.477, 0.229, 17.623], [5.166, 3.523, 17.884], [7.37, 8.818, 21.894], [2.33, 1.814, 16.613], [4.97, 3.572, 19.881], [2.591, 8.841, 16.603], [3.867, 3.802, 14.393], [-0.512, 6.895, 17.66], [6.221, 3.569, 21.467], [2.125, 8.823, 21.89], [4.929, 8.821, 21.835], [3.561, 8.822, 20.36], [2.693, 2.161, 14.692], [8.813, 8.82, 20.372], [2.124, 1.82, 21.89], [8.715, 7.046, 16.081], [2.44, 3.569, 20.073], [3.725, 7.056, 16.245], [1.995, 8.705, 14.671], [0.259, 5.366, 16.396], [2.445, 7.07, 20.081], [0.261, 1.83, 16.355], [3.56, 1.821, 20.36], [6.224, 0.068, 21.467], [-0.32, 1.821, 21.848], [8.812, 1.82, 20.373], [0.974, 3.568, 21.471], [5.193, 0.127, 17.636], [9.007, 10.281, 15.977], [7.693, 7.073, 20.076], [4.924, 5.32, 21.838], [0.974, 7.069, 21.471], [4.971, 7.068, 19.879], [-0.277, 7.072, 19.887], [3.768, 5.415, 18.273], [2.444, 0.072, 20.074], [1.445, 10.352, 17.321], [3.85, 8.801, 18.208], [0.979, 0.069, 21.472], [3.725, 0.072, 16.211], [5.131, 7.084, 17.728], [6.36, 8.802, 18.054], [9.029, 1.871, 18.229], [1.42, 7.334, 17.37], [-0.324, 5.324, 21.839], [0.472, 9.205, 12.685], [7.367, 5.322, 21.89], [3.558, 5.319, 20.362], [2.309, 5.406, 16.717], [4.928, 1.822, 21.834], [6.254, 7.321, 15.898], [9.059, 5.254, 18.292], [7.33, 5.41, 15.78], [8.465, 3.792, 15.989], [7.697, 0.069, 20.081], [-0.277, 0.068, 19.891], [4.972, 0.069, 19.881], [7.59, 8.837, 16.478], [8.808, 5.323, 20.366], [5.737, 4.85, 14.64], [4.889, 6.663, 14.81], [6.378, 10.355, 15.992], [9.898, 4.277, 12.413], [0.294, 5.759, 14.441], [4.227, 0.464, 13.908], [2.436, 5.152, 14.724], [1.051, 4.701, 9.845], [4.772, 2.566, 12.897], [-0.178, 0.713, 14.311], [7.602, 1.496, 16.362], [6.891, 2.894, 12.354]]}, "run_times": ["melt and quench of 2 cells with the learned potential PET-MAD, 64 runs (156 atoms): 2,222 to 4,991 s each on 4 vCPUs (AMD EPYC, Intel Xeon).", "r²SCAN relaxation, 127 runs (156 atoms): 95 to 758 s each on 16 vCPUs (AMD EPYC, Intel Xeon).", "HSE06 single point, 4 runs (156 atoms): 324 to 595 s each on 16 vCPUs (AMD EPYC, Intel Xeon)."]}